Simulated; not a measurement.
{"formula": "Gd2Co7", "space_group": "R-3m", "property": "relaxed structure and formation energy", "method": {"name": "r²SCAN", "program": "dft", "known_error": "On magnetic metals in our tests, it missed measured formation enthalpies by 0.08 eV per atom and volumes by 2% on average. Its competing phases and elements may have used any of our builds. Put on one zero, their energies agreed within 0.13 meV per atom in nine of ten, but about one magnetic run in fifty ended in another state."}, "notes": ["A learned potential took the relaxation's first steps, and DFT finished it. No distortion of lower symmetry was looked for, except any that an order of spins or orbitals brings, so the crystal may be unstable against one.", "The hull is built from a list of measured and predicted phases of these elements, in the same method. Most of those were relaxed by a learned potential and then loosely by DFT, which in a few left the potential's cell as it was.", "In our tests the cohesive energies of 22 transition metals missed by 0.4 eV per atom on average, and a compound carries its elements' errors in proportion.", "The states at the Fermi level are averaged over about 0.1 eV.", "A label such as Gd1 counts that element's sites, in the structure's order.", "r²SCAN puts the magnetic metals Cr, Fe and Co too low in energy beside many of their compounds, so one that has been made can seem unstable, most of all where that element is among its competing phases. In our tests, the formation energies of CoSb, Co₂P, Zr₂Co, HfCo₂, FeGe, FeSi and Cr₃Si lay about 0.1 to 0.2 eV per atom above measured ones, but those of Pt's alloys with Cr or Fe (CrPt₃, FePt, FePt₃ and Fe₃Pt) lay about as far below.", "r²SCAN can give a metal moments that are too large, or that the real one lacks, and can choose the wrong order."], "caution": "Some of these results are doubtful; see the notes after them.", "structure": {"cell": {"a": 5.038, "c": 35.711}, "sites": [["Gd", "6c", 0, 0, 0.3505], ["Gd", "6c", 0, 0, 0.4482], ["Co", "3a", 0, 0, 0], ["Co", "6c", 0, 0, 0.115], ["Co", "6c", 0, 0, 0.2236], ["Co", "9d", 0.5, 0, 0.5], ["Co", "18h", 0.1729, 0.8271, 0.7253]], "relaxed_in": "r²SCAN", "before_relaxation": {"source": "a measured one from the Crystallography Open Database", "space_group": "R-3m", "cell": {"a": 5.024, "c": 36.32}, "sites": [["Gd", "6c", 0, 0, 0.351], ["Gd", "6c", 0, 0, 0.445], ["Co", "3a", 0, 0, 0], ["Co", "6c", 0, 0, 0.112], ["Co", "6c", 0, 0, 0.222], ["Co", "9d", 0.5, 0, 0.5], ["Co", "18h", 0.1667, 0.8333, 0.7223]]}}, "values": {"formation_energy_eV_per_atom": -0.076, "energy_above_hull_meV_per_atom": 2, "cohesive_energy_eV_per_atom": 4.65, "band_gap_eV": 0.0, "states_at_fermi_level_per_eV_per_atom": 0.98, "unenhanced_sommerfeld_coefficient_mJ_per_K2_per_mol_of_atoms": 2.31, "density_g_per_cm3": 9.23, "volume_Å3_per_atom": 14.53, "magnetic_order": "ferrimagnetic", "kind_of_order_is_decided_in_this_method": true, "net_moment_μB_per_formula_unit": 4.29, "dimensions_of_bonding": 3, "is_polar": false, "nearest_neighbours_Å": {"Co–Co": 2.35, "Gd–Co": 2.91}, "neighbours": {"Gd1": "12 Co (6 at 2.92, 3 at 2.97 and 3 at 3.10 Å) and 4 Gd (3 at 3.16 and 1 at 3.49 Å)", "Gd2": "18 Co (6 at 2.91, 6 at 3.12 and 6 at 3.22 Å) and 2 Gd at 3.49 and 3.70 Å", "Co1": "6 Co at 2.52 Å and 6 Gd at 2.97 Å [icosahedron]", "Co2 and Co3": "9 Co (6 at 2.35 to 2.50 and 3 at 2.91 Å) and 3 Gd at 2.91 Å", "Co4": "8 Co (2 at 2.35, 2 at 2.50 and 4 at 2.52 Å) and 4 Gd at 3.12 Å [icosahedron]", "Co5": "7 Co at 2.37 to 2.61 Å and 5 Gd (2 at 2.92, 1 at 3.10 and 2 at 3.22 Å) [icosahedron]"}, "lowest_mixture_of_other_formulas": [{"formula": "GdCo3", "space_group": "R-3m", "share_of_atoms": 0.808, "formation_energy_eV_per_atom": -0.082, "structure_is_by_analogy": true}, {"formula": "Gd2Co17", "space_group": "R-3m", "share_of_atoms": 0.192, "formation_energy_eV_per_atom": -0.062}], "energy_above_that_mixture_meV_per_atom": 2}, "measured": ["Measured at an unlisted temperature: a = 5.024 Å and c = 36.320 Å (Bulletin de la Societe Francaise de Mineralogie et de Cristallographie 88, 580, 1965; COD 1524066). The relaxed volume is 1.1% smaller. In the measured cell, the relaxed fractional coordinates put every atom within 0.13 Å of its measured place.", "Measured on Gd2Co7 (phase not stated): saturation moment per atom 0.267 μB (4.2 K, crystalline compound).", "Measured on Gd2Co7 (phase not stated): saturation moment per atom 0.267 μB.", "Measured: volume 14.70 Å³/atom (diffraction)."], "notes_on_the_results": {"notes": ["The formation energy is relative to ferromagnetic hcp Gd and ferromagnetic fcc Co (lower in r²SCAN than its usual form).", "Learned potentials relaxed some other structures of this formula and put them higher, and DFT didn't calculate them, so one may still be lower. The nearest is in space group P6_3/mmc, and is estimated to lie about 20 meV per atom higher.", "The relaxed crystal is itself among the listed phases, and the Materials Project or the COD lists a sample in its space group."]}, "run_times": {"relaxation_and_ground_state": ["r²SCAN single point, 36 runs (18 atoms, spin-polarised): from 50 s to 15 min (both of those: 242 k-points, light settings) on 16 vCPUs, summing to 2.9 h.", "r²SCAN single point, 3 runs (18 atoms, 242 k-points, spin-polarised, light settings): 9.6 to 37 min each on 32 vCPUs, summing to 70 min.", "r²SCAN single point (18 atoms, 49 k-points, spin-polarised): 1.7 min on 4 vCPUs (Intel Xeon).", "r²SCAN relaxation, 3 runs (18 atoms, spin-polarised): from 4.2 min (169 k-points, 8 steps) to 8.6 min (200 k-points, 10 steps) on 16 vCPUs, summing to 21 min.", "r²SCAN single point, 52 runs (18 atoms, spin-polarised): from 12 s to 12 min (both of those: 242 k-points, light settings) on 16 vCPUs, summing to 74 min.", "r²SCAN single point, with its SCF unconverged (18 atoms, 242 k-points, spin-polarised, light settings): 12 min on 16 vCPUs (AMD EPYC).", "r²SCAN relaxation, 2 runs (18 atoms, 200 k-points, spin-polarised): 37 s (6 steps) and 2.0 min (10 steps) on 16 vCPUs (AMD EPYC).", "r²SCAN single point with band energies (18 atoms, 432 k-points, bands at 104 k-points, spin-polarised): 34 s on 16 vCPUs (AMD EPYC).", "Together these used 113 vCPU-hours."]}}